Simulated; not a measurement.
{"property": "binding of a point defect to a dislocation", "host": "BN", "host_structure": "zinc-blende", "dislocation": "perfect screw dislocation", "burgers_vector": "1/2⟨110⟩, 2.55 Å long", "line": "⟨110⟩", "form": "another bonding, which relaxed from the start 'shuffle set, in the middle of a six-membered ring' (rings as seen along the line)", "defect": "interstitial Na", "series": ["Interstitials at the perfect screw dislocation (glide set) in c-BN, by defect", "Interstitial Na at the dislocations of c-BN, by dislocation"], "definition": "The defect's energy in the perfect crystal less that at its best place found at the core, each over the same cell without it, so that a positive value means attraction. The defect is defined by the atoms added and removed, and may take any shape. The main value has the Fermi level at the middle of each method's own gap, and on each side the charge that HSE06 makes stable there, among those found. The cores' own bands keep their filling.", "cell": "A periodic cell of 576 atoms, 10.2 Å long along the line, has two straight dislocations of opposite sign. Each lies 13 Å from the nearest other, and the cell was strained to cancel its mean stress, except along the line. They were begun undissociated, and the cell is too small for widely split partials. One dislocation takes the defect.", "method": "Plane-wave PAW DFT in our DFT code, at 0 K, with no vibrations or spin–orbit coupling. Every run has a cutoff of 330 eV (the middle of its fade, and below the program's default for many elements) and Gaussian smearing of 0.01 eV. r²SCAN relaxed the structures, at its own lattice. The values in HSE06 and a dielectric-dependent r²SCAN hybrid (22.4% exact exchange, which is 1/ε∞ in r²SCAN) are single points on those. Each supercell's energy follows our DFT code's search for lower electronic states, magnetic ones included. The reference is a perfect supercell of 576 atoms with the same length along the line. Forces are under 0.02 eV/Å, at the k-point (¼, ¼, ¼). Charged cells have Kumagai and Oba's correction, with r²SCAN's static permittivity (a mean of 6.9), and the two cells are aligned by the potential at the atoms farthest from the cores. A charge counts only where our own test finds its carriers bound to the defect, and not spread through the cell or along a core. A carrier that only a hybrid's own relaxation would trap is missed.", "search": "At the core the learned potential PET-MAD made 91 relaxations, from unlike hollows and other places and from random leaps. At each charge of the main search another learned potential relaxed 71 starts. In 256 more in all, the interstitial had changed places with a near atom. DFT relaxed 19 structures: the lowest of those, and at other charges its own lowest and some with a bond opened. The perfect crystal was searched likewise, with 38 in DFT.", "known_errors": "This kind of calculation missed its small check against measurements. In Si, r²SCAN binds neutral O 44% and neutral B 90% more strongly than measured, and neutral Au 53% more weakly, though measurements average over sites. A weaker check of sites, mostly against images of nitride alloys, passed with 9 of 10: in eight cases in GaN, AlN and diamond (four from one experiment) r²SCAN puts the solute on the observed side of the core, as its size alone would, and in GaN it picks the dislocation that gathers more Al, but not the one that gathers more Mg. Binding energies in other hosts, and the charge levels, are unchecked. In 15 repeats, a cell with 1.8 times the atoms changed r²SCAN's binding by 0.025 eV (3%) on average, and by up to 0.08 eV (20%) for a charged dopant in GaAs. In 5, a longer line changed it by 0.016 eV (1%) on average. In 29 random cases, two searches from different seeds, one twice as wide and neither with exchanges of atoms, gave main values within 0.05 eV in 25. For a vacancy and an interstitial in SiC they differed by 0.6 and 0.7 eV (19 and 66%). In 6 cases the energy at some charge differed by over 0.1 eV, so the other charges and the levels are less sure. On 67 bindings in 14 semiconductors, r²SCAN in VASP differed by 0.024 eV (2%) on average, and at most by 0.18 eV (43%), for Cu in InP. That leaves out five in which VASP ended in another spin state, and those in which it gave no value. In 58 tests of r²SCAN, PBEsol and RPBE on small cells, these settings gave forces within 0.5% of those at 600 eV with the default cores.", "doubts": ["Some of these results are doubtful; see the notes after them."], "charge": {"at_the_core": 1, "in_the_perfect_crystal": 1}, "binding_energy_eV": {"r²SCAN": 6.4, "HSE06": 6.34, "dielectric-dependent r²SCAN hybrid": 6.48}, "agreement": "All find attraction. They span 0.14 eV, or 2% of their mean size.", "by_charge": {"+3": {"r²SCAN at the core": "not calculated", "r²SCAN in the perfect crystal": "4 N + 3 B at 1.76–2.11 Å, 0.0 μB, and metastable, as freeing carriers to a band gains 1.52 eV"}, "+2": {"r²SCAN at the core": "not calculated", "r²SCAN in the perfect crystal": "4 B + 6 N at 1.81–2.23 Å, 1.0 μB, and metastable, as freeing carriers to a band gains 0.95 eV"}, "+1": {"r²SCAN at the core": "7 N + 6 B at 1.93–2.38 Å, 0.0 μB", "r²SCAN in the perfect crystal": "4 B + 6 N at 1.79–1.92 Å, 0.0 μB", "binding_eV": {"r²SCAN": 6.4, "HSE06": 6.34}}, "0": {"r²SCAN at the core": "6 N + 7 B at 1.87–2.32 Å, 1.0 μB", "r²SCAN in the perfect crystal": "4 B + 6 N at 1.80–2.13 Å, 1.0 μB", "binding_eV": {"r²SCAN": 7.93}}, "−1": {"r²SCAN at the core": "6 N + 7 B at 1.87–2.31 Å, 0.0 μB", "r²SCAN in the perfect crystal": "4 N at 1.90–1.95 Å, 0.0 μB", "binding_eV": {"r²SCAN": 8.73, "HSE06": 8.6}}, "−2": {"r²SCAN at the core": "6 N + 7 B at 1.90–2.32 Å, 1.0 μB, but not stable while the clean core is neutral, so the core itself may hold these carriers", "r²SCAN in the perfect crystal": "4 N at 1.91–1.96 Å, 1.0 μB"}, "−3": {"r²SCAN at the core": "6 N + 7 B at 1.91–2.33 Å, 0.0 μB, but not stable while the clean core is neutral, so the core itself may hold these carriers", "r²SCAN in the perfect crystal": "4 N at 1.91–1.96 Å, 0.0 μB, and metastable, as freeing carriers to a band gains 0.24 eV"}}, "charge_levels": {"about": "Transitions between the charges that count, in eV above the perfect crystal's valence edge, so with no shallow, hydrogen-like ones. HSE06 has only the charges that r²SCAN makes stable, or nearly so, in or near its gap, at the core or in the crystal. The core's are given only within the window in which the clean core stays neutral, as judged by the clean array's bands and by opening or forming a bond to trap two carriers, with like trials of one.", "r²SCAN": {"crystal's_gap": 5.0, "in_the_perfect_crystal": {"+1/−1": 3.84, "−1/−2": 3.99}, "window": [1.66, 3.68], "at_the_core": {"+1/0": 2.59, "0/−1": 2.76}, "binding_eV_with_the_Fermi_level_at_the_window's_ends": [6.4, 8.4]}, "HSE06": {"crystal's_gap": 5.79, "in_the_perfect_crystal": {"+1/−1": 4.37, "−1/−2": 4.72}, "window": [1.71, 4.51], "at_the_core": {"+1/0": 3.19, "0/−1": 3.3}, "binding_eV_with_the_Fermi_level_at_the_window's_ends": [6.34, 8.6]}}, "structures_in_r²SCAN": {"about": "Of the main states. Atoms are given in Å from the guest, with z along the line, and at the core y normal to {111}. The crystal's nearest neighbours are 1.56 Å apart. An interstitial's clean site is the six nearest atoms of the clean cell. A Löwdin charge depends on its basis, and suits only a comparison of the two places.", "clean_core": {"period_ang": 2.55, "in_5.11_ang_of_line": {"rings_of_3_4_5_or_7_atoms": {}, "atoms_without_their_four_usual_neighbours": {"B bonded to 3 N": 2, "N bonded to 3 B": 2}}, "shortest_and_longest_bonds_ang": {"B–N": [1.35, 1.72]}, "least_and_greatest_bond_angle_deg": [99, 122]}, "at_the_core": {"ang_from_the_core's_middle": 1.3, "clean_site's_Voronoi_volume_percent_over_the_crystal's": 5.7, "electron's_potential_energy_at_the_clean_site_over_the_far_atoms'_eV": 0.39, "nearest_atoms": "7 N + 6 B at 1.93–2.38 Å", "host_atoms_that_moved_over_0.3_bonds": 3, "Lowdin_charge_e": 0.9, "moment_added_to_the_cell_muB": 0.0, "charge_correction_eV": 0.16, "atoms": ["Na 0.00 0.00 0.00", "N -0.20 -1.48 1.23", "N 1.30 0.70 -1.25", "B -1.36 -0.69 -1.33", "N -1.25 0.87 -1.33", "N 1.25 0.68 1.45", "B 0.18 1.51 1.35", "N -1.24 0.87 1.37", "B 1.25 -0.89 1.36", "N -0.21 -1.41 -1.48", "B 1.26 -0.86 -1.39", "B 0.21 1.47 -1.53", "B -1.28 -0.72 1.56", "N 1.95 -1.37 -0.02", "B -2.01 1.40 0.02"]}, "in_the_perfect_crystal": {"nearest_atoms": "4 B + 6 N at 1.79–1.92 Å", "host_atoms_that_moved_over_0.3_bonds": 0, "Lowdin_charge_e": 0.91, "moment_added_to_the_cell_muB": 0.0, "charge_correction_eV": 0.17, "atoms": ["Na 0.00 0.00 0.00", "B 0.85 -0.60 1.45", "B 0.85 -0.60 -1.45", "B 0.01 1.79 0.00", "B -1.68 -0.60 0.00", "N -1.56 1.10 0.00", "N 0.79 1.10 1.35", "N 0.79 1.10 -1.35", "N -0.78 -1.11 -1.35", "N -0.78 -1.11 1.35", "N 1.56 -1.11 0.00"]}}, "notes_on_the_results": {"doubts": ["Atoms over two bonds from the defect moved by up to 0.5 Å, so the core has shifted or been rebuilt, and the value holds for one defect in each 10 Å of line."]}, "run_times": ["r²SCAN relaxation of the host alone in the dipole's cell, with a search for lower electronic states, in our DFT code (576 atoms): 15 s on one H100.", "a search of a defect's sites and shapes, with the learned potential PET-MAD, 2 runs (576 atoms): 631 to 1,119 s each on 16 vCPUs (AMD EPYC 9755, Intel Xeon Platinum 8488C).", "r²SCAN relaxation of the defect in the dipole's cell, with a search for lower electronic states, in our DFT code, 19 runs (577 atoms): 16 to 65 s each on one H100.", "relaxations with a learned potential, and not DFT, 22 runs (577 atoms): 10 to 39 s each on one shared H100.", "r²SCAN relaxation of the host after the guest has left, in the dipole's cell, with a search for lower electronic states, in our DFT code, 10 runs (576 atoms): 15 to 23 s each on one H100.", "HSE06 single point of the defect in the dipole's cell, with a search for lower electronic states, in our DFT code, 5 runs (577 atoms): 24 to 26 s each on one H100.", "HSE06 single point of the host alone in the dipole's cell, with a search for lower electronic states, in our DFT code (576 atoms): 22 s on one H100.", "r²SCAN relaxation of carriers that the clean core traps, in the dipole's cell, with a search for lower electronic states, in our DFT code, 8 runs (576 atoms): 23 to 86 s each on one H100.", "HSE06 single point of carriers that the clean core traps, in the dipole's cell, with a search for lower electronic states, in our DFT code (576 atoms): 24 s on one H100.", "dielectric-dependent r²SCAN hybrid single point of the defect in the dipole's cell, with a search for lower electronic states, in our DFT code (577 atoms): 33 s on one H100.", "dielectric-dependent r²SCAN hybrid single point of the host alone in the dipole's cell, with a search for lower electronic states, in our DFT code (576 atoms): 36 s on one H100.", "r²SCAN relaxation of the host alone in the perfect supercell, with a search for lower electronic states, in our DFT code (576 atoms): 13 s on one H100.", "r²SCAN relaxation of the defect in the perfect supercell, with a search for lower electronic states, in our DFT code, 38 runs (577 atoms): 15 to 47 s each on one H100.", "HSE06 single point of the defect in the perfect supercell, with a search for lower electronic states, in our DFT code, 4 runs (577 atoms): 24 to 26 s each on one H100.", "HSE06 single point of the host alone in the perfect supercell, with a search for lower electronic states, in our DFT code (576 atoms): 31 s on one H100.", "dielectric-dependent r²SCAN hybrid single point of the defect in the perfect supercell, with a search for lower electronic states, in our DFT code (577 atoms): 30 s on one H100.", "dielectric-dependent r²SCAN hybrid single point of the host alone in the perfect supercell, with a search for lower electronic states, in our DFT code (576 atoms): 41 s on one H100."]}